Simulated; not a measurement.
{"formula": "CsCuZnF6", "space_group": "P312", "property": "relaxed structure and formation energy", "method": {"name": "r²SCAN", "program": "dft", "known_error": "On oxides and halides in our tests, it missed measured formation enthalpies by 0.07 eV per atom and volumes by 1% on average. Its competing phases and elements may have used any of our builds. Put on one zero, their energies agreed within 0.13 meV per atom in nine of ten, but about one magnetic run in fifty ended in another state."}, "notes": ["A learned potential took the relaxation's first steps, and DFT finished it. No distortion of lower symmetry was looked for, except any that an order of spins or orbitals brings, so the crystal may be unstable against one.", "The hull is built from a list of measured and predicted phases of these elements, in the same method. Most of those were relaxed by a learned potential and then loosely by DFT, which in a few left the potential's cell as it was.", "In our tests the cohesive energies of 22 transition metals missed by 0.4 eV per atom on average, and a compound carries its elements' errors in proportion.", "The formation energy is relative to bcc Cs, fcc Cu, hcp Zn and F₂ molecules.", "Its gap is called direct or indirect in the zone of the magnetic cell, which is twice as large as the crystal's primitive cell and folds its bands.", "r²SCAN can choose the wrong magnetic order, or give one to a crystal that really has none."], "caution": "Some of these results are doubtful; see the notes after them.", "structure": {"cell": {"a": 5.251, "c": 6.546}, "sites": [["Cs", "1a", 0, 0, 0], ["Cu", "1d", "1/3", "2/3", 0.5], ["Zn", "1f", "2/3", "1/3", 0.5], ["F", "6l", 0.0192, 0.3886, 0.6644]], "relaxed_in": "r²SCAN", "before_relaxation": {"source": "a calculated one from the Alexandria database", "space_group": "P312", "cell": {"a": 5.376, "c": 6.508}, "sites": [["Cs", "1a", 0, 0, 0], ["Cu", "1d", "1/3", "2/3", 0.5], ["Zn", "1f", "2/3", "1/3", 0.5], ["F", "6l", 0.0181, 0.3917, 0.669]]}}, "values": {"formation_energy_eV_per_atom": -2.333, "energy_above_hull_meV_per_atom": 38, "cohesive_energy_eV_per_atom": 3.59, "band_gap_eV": 1.91, "gap_is_direct": true, "least_direct_gap_eV": 1.91, "density_g_per_cm3": 3.99, "volume_Å3_per_atom": 17.37, "magnetic_order": "antiferromagnetic", "kind_of_order_is_decided_in_this_method": true, "net_moment_μB_per_formula_unit": 0.0, "dimensions_of_bonding": 3, "is_polar": false, "nearest_neighbours_Å": {"Cu–F": 1.9, "Zn–F": 2.03, "Cs–F": 2.97}, "neighbours": {"Cs": "6 F at 2.97 Å", "Cu": "6 F at 1.90 Å [CuF₆ octahedron, angles 82 to 96°]", "Zn": "6 F at 2.03 Å [ZnF₆ octahedron, angles 76 to 97°]", "F": "1 Cu at 1.90 Å, 1 Zn at 2.03 Å (Cu–F–Zn 101°) and 1 Cs at 2.97 Å"}, "shortest_distances_of_other_pairs_Å": {"Cu–Zn": 3.03}, "lowest_mixture_of_other_formulas": [{"formula": "CsCuF4", "space_group": "P4/mmm", "share_of_atoms": 0.667, "formation_energy_eV_per_atom": -2.202, "structure_is_from": "our own calculations"}, {"formula": "ZnF2", "space_group": "P4_2/mnm", "share_of_atoms": 0.333, "formation_energy_eV_per_atom": -2.591, "structure_is_from": "the Materials Project"}], "energy_above_that_mixture_meV_per_atom": -1}, "notes_on_the_results": {"notes": ["The lowest orders that were compared lie within 1 meV per magnetic atom of each other, so in this method the crystal would order only below about 10 K, if at all, unless other pairs of spins couple more strongly.", "Through its 6 F, Cu shares edges with 3 Zn. Through its 6 F, Zn shares edges with 3 Cu. That count leaves out Cs.", "The crystal lies 38 meV per atom above another structure of this formula, one from our own calculations in space group Imma. That structure has a formation energy of −2.371 eV per atom and 15.0 Å³ per atom, and is listed with 18 atoms in its primitive cell. On its own mesh of k-points, that structure's gap is 0.7 eV in r²SCAN (a full calculation may find another magnetic order, and a gap that differs by about 1 eV).", "Without a U, the gap in r²SCAN of a compound with moments on an open d shell can be several times too narrow."]}, "run_times": {"relaxation_and_ground_state": ["The learned potential PET-MAD, first guess at the structure, which DFT may not use (9 atoms): 12 s on 4 vCPUs (Intel Xeon).", "r²SCAN single point, 9 runs: from 4 s (9 atoms, 48 k-points, light settings) to 42 s (9 atoms, 294 k-points, spin-polarised) on 4 vCPUs (Intel Xeon), summing to 3.2 min.", "r²SCAN single point (18 atoms, 162 k-points, spin-polarised): 13 s on 16 vCPUs (AMD EPYC).", "r²SCAN relaxation (9 atoms, 81 k-points, spin-polarised, 5 steps): 37 s on 4 vCPUs (Intel Xeon).", "r²SCAN single point with band energies, 2 runs (18 atoms, 162 k-points, spin-polarised): 35 s (bands at 100 k-points) and 52 s (bands at 31 k-points) on 16 vCPUs (Intel Xeon).", "Together these used 43 vCPU-minutes."]}}